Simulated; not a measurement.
{"formula": "LiUN2", "space_group": "I4_1/amd", "property": "phonon spectrum", "method": {"name": "harmonic phonons by finite displacements in r²SCAN", "program": "The DFT code for the forces and phonopy 4.13 for the interpolation, with our own scripts for the force constants and sums", "known_error": "In our tests of r²SCAN on magnetic insulators, mostly with a U, the highest optical frequency at Γ, without any longitudinal shift, was typically 1% from the measured one and at worst 35% (17 crystals), and the entropy, which lacks the spins' part, up to 22% too low (4)."}, "notes": ["The force constants are from frozen waves at 4 distinct wavevectors, on a superlattice that is at least 8 Å across.", "The LO–TO splitting is from Born charges and ε∞ found by perturbation theory with PBEsol+U, on the crystal as relaxed in PBEsol+U, with a U of 4 eV on uranium, so the longitudinal modes and the highest frequency are less sure than the rest.", "The optical frequencies at Γ are without the shift of the longitudinal modes.", "On a superlattice under 10 Å across the displacements may be off by 5% or more, since it has few of the long waves on which they rest.", "The sums over the modes are given whether or not the crystal survives to each temperature, and leave out anharmonicity, thermal expansion and the spins' part.", "An instability between the calculated wavevectors could be missed, as could a weak one to a uniform strain.", "The Debye temperature is that of a Debye spectrum with the same mean frequency, and can lie far from the usual one, which rests on the sound waves.", "The dispersion's lines are in the reciprocal axes of the conventional cell, and run from Γ up to the wave that doubles the primitive cell. A point with * is interpolated, which is least sure for the lowest branches, and can make a real mode imaginary. At ζ = 0 the longitudinal modes have their shift for that direction. On a superlattice under 10 Å across, a low mode with * can be off by half or more, as one was in our test of HfVGe.", "Wavevectors q are in the reciprocal axes of the conventional cell.", "The vibrations are calculated without spin–orbit coupling, which can shift them with such heavy atoms.", "The remaining notes are on the crystal's structure and ground state.", "A partly filled 5f shell has several states in r²SCAN, and a calculation can end in one that is up to 0.1 eV per atom above the lowest, with another gap and another ranking of the magnetic orders. In our tests against measurement, r²SCAN bound U₂N₃ too strongly, by 0.12 to 0.15 eV per atom, though it had UN's formation energy right.", "The ground state's moments on uranium are the spins alone, without the orbital moments that spin–orbit coupling brings. The real moments on uranium, and their order, may be quite different, or they may vanish.", "r²SCAN puts the filled 5f levels of uranium too high and the empty ones too low, so the real gap may be much wider than r²SCAN's.", "With spin–orbit coupling a gap in r²SCAN is usually too narrow, so it needn't be nearer the real one than the gap without.", "r²SCAN can choose the wrong magnetic order, or give one to a crystal that really has none."], "structure": {"origin_choice": 2, "cell": {"a": 4.39, "c": 11.083}, "sites": [["Li", "4a", 0, 0.75, 0.125], ["U", "4b", 0, 0.25, 0.375], ["N", "8e", 0, 0.25, 0.167]], "relaxed_in": "r²SCAN", "starting_structure": "a measured one from the Crystallography Open Database"}, "values": {"has_imaginary_modes": false, "highest_frequency_cm-1": 718, "optical_frequencies_at_gamma_cm-1": [131, 131, 181, 207, 215, 269, 269, 292, 292, 293, 359, 359, 368, 368, 385, 455, 455, 472, 485, 485, 512], "highest_longitudinal_frequency_at_gamma_cm-1": 705, "frequencies_at_zone_boundary_cm-1": {"q = (0, 0, 1)": [61, 61, 110, 110, 142, 142, 207, 207, 266, 266, 292, 292, 356, 356, 369, 369, 388, 388, 452, 452, 492, 492, 564, 564], "q = (1/2, 0, 1/2)": [74, 92, 144, 146, 163, 184, 200, 235, 272, 274, 298, 309, 328, 329, 364, 369, 372, 384, 410, 424, 442, 480, 650, 688], "q = (1/2, 1/2, 0)": [96, 96, 154, 154, 168, 168, 187, 187, 240, 240, 312, 312, 345, 345, 375, 375, 391, 391, 421, 421, 421, 421, 708, 708]}, "dispersion_cm-1": {"(ζ, 0, 0)": {"ζ = 0": [0, 0, 0, 131, 131, 181, 207, 215, 269, 269, 292, 293, 301, 359, 368, 368, 371, 385, 455, 472, 485, 485, 512, 705], "ζ = 1/4*": [50, 61, 94, 140, 155, 186, 205, 227, 268, 285, 289, 296, 302, 366, 367, 367, 376, 394, 406, 449, 454, 481, 588, 707], "ζ = 1/2*": [92, 92, 122, 144, 167, 188, 208, 236, 272, 273, 298, 308, 318, 340, 352, 372, 374, 383, 411, 429, 443, 480, 652, 685], "ζ = 3/4*": [82, 93, 109, 125, 150, 170, 210, 215, 266, 285, 286, 301, 323, 353, 363, 364, 376, 397, 403, 448, 454, 487, 618, 641], "ζ = 1": [61, 61, 110, 110, 142, 142, 207, 207, 266, 266, 292, 292, 356, 356, 369, 369, 388, 388, 452, 452, 492, 492, 564, 564]}, "(ζ, ζ, 0)": {"ζ = 0": [0, 0, 0, 131, 131, 181, 207, 215, 269, 269, 292, 293, 301, 359, 368, 368, 371, 385, 455, 472, 485, 485, 512, 705], "ζ = 1/8*": [33, 39, 75, 137, 146, 184, 205, 221, 261, 282, 287, 297, 304, 361, 369, 371, 371, 390, 427, 435, 476, 484, 566, 708], "ζ = 1/4*": [57, 72, 126, 154, 165, 186, 206, 225, 247, 253, 304, 309, 325, 369, 369, 378, 379, 385, 390, 406, 451, 480, 630, 715], "ζ = 3/8*": [76, 95, 146, 164, 170, 175, 196, 206, 227, 248, 303, 328, 336, 359, 361, 374, 380, 392, 404, 419, 421, 453, 680, 717], "ζ = 1/2": [96, 96, 154, 154, 168, 168, 187, 187, 240, 240, 312, 312, 345, 345, 375, 375, 391, 391, 421, 421, 421, 421, 708, 708]}, "(0, 0, ζ)": {"ζ = 0": [0, 0, 0, 131, 131, 181, 207, 215, 269, 269, 292, 292, 359, 359, 368, 368, 385, 455, 455, 472, 485, 485, 512, 589], "ζ = 1/4*": [20, 20, 41, 128, 128, 182, 205, 212, 269, 269, 292, 292, 358, 358, 368, 368, 386, 449, 454, 454, 486, 486, 528, 586], "ζ = 1/2*": [39, 39, 79, 121, 121, 180, 205, 207, 268, 268, 292, 292, 357, 357, 369, 369, 388, 417, 453, 453, 488, 488, 547, 578], "ζ = 3/4*": [55, 55, 113, 114, 114, 165, 205, 208, 267, 267, 292, 292, 356, 356, 369, 369, 388, 395, 452, 452, 491, 491, 558, 570], "ζ = 1": [61, 61, 110, 110, 142, 142, 207, 207, 266, 266, 292, 292, 356, 356, 369, 369, 388, 388, 452, 452, 492, 492, 564, 564]}}, "density_of_states": {"bin_width_cm-1": 40, "percent_of_modes": [0, 4, 6, 8, 7, 9, 7, 9, 8, 19, 7, 6, 1, 0, 1, 1, 3, 4]}, "mean_frequency_cm-1": 316, "mean_frequency_by_element_cm-1": {"Li": 326, "U": 146, "N": 395}, "debye_temperature_of_the_mean_frequency_K": 605, "widest_gap_cm-1": 20, "branch_groups": [{"branches": 22, "range_cm-1": [0, 492], "kinetic_energy_percent": {"N": 46, "U": 27, "Li": 27}}, {"branches": 2, "range_cm-1": [512, 718], "kinetic_energy_percent": {"N": 95}}], "zero_point_energy_meV_per_atom": 58.7, "vibrational_free_energy_meV_per_atom": {"50 K": 59, "100 K": 57, "200 K": 48, "298 K": 30, "600 K": -61, "1000 K": -239}, "vibrational_entropy_J_per_K_mol_atoms": {"50 K": 1.2, "100 K": 4.8, "200 K": 13.4, "298 K": 20.7, "600 K": 36.2, "1000 K": 48.5}, "isochoric_heat_capacity_J_per_K_mol_atoms": {"50 K": 2.8, "100 K": 8.2, "200 K": 16.5, "298 K": 20.2, "600 K": 23.6, "1000 K": 24.4}, "isochoric_specific_heat_at_298_K_J_per_g_K": 0.296, "mean_on_site_force_constant_N_per_m": {"Li": 47, "U": 384, "N": 146}, "rms_displacement_along_one_axis_at_298_K_Å": {"Li": 0.125, "U": 0.055, "N": 0.083}, "rms_displacement_along_one_axis_at_0_K_Å": {"Li": 0.091, "U": 0.025, "N": 0.06}, "rms_displacement_by_axis_at_298_K_Å": {"Li": {"c": 0.157, "perpendicular to c": 0.106}, "U": {"c": 0.057, "perpendicular to c": 0.053}, "N": {"c": 0.082, "perpendicular to c": 0.084}}}, "ground_state": {"method": "r²SCAN", "program": "dft", "energy_above_hull_meV_per_atom": 0, "magnetic_order": "antiferromagnetic"}, "notes_on_the_results": {"notes": ["The zone's boundary is listed only where a wave doubles the cell. The softest mode there has 91% of its kinetic energy on U, and moves the atoms mostly perpendicular to c. U moves furthest.", "The forces are those of its calculated antiferromagnetic order at 0 K."]}, "run_times": {"this_property": ["r²SCAN single point (8 atoms, 512 k-points, spin-polarised): 94 s on 4 vCPUs (AMD EPYC).", "r²SCAN single point, 20 runs (spin-polarised): from 83 s (8 atoms, 512 k-points) to 2.6 min (16 atoms, 256 k-points) on 16 vCPUs (AMD EPYC), summing to 40 min.", "PBEsol+U single point, 5 runs (8 atoms, spin-polarised): from 6 s (75 k-points, light settings) to 27 s (400 k-points) on 4 vCPUs (AMD EPYC), summing to 60 s.", "PBEsol+U search for the lowest filling of the orbitals, 2 runs (8 atoms, 32 k-points, spin-polarised, light settings): 5 to 6 s each on 4 vCPUs (AMD EPYC).", "PBEsol+U relaxation (8 atoms, 100 k-points, spin-polarised, 6 steps): 45 s on 4 vCPUs (AMD EPYC).", "PBEsol+U single point with band energies, 2 runs (8 atoms, 400 k-points, spin-polarised): 22 s (bands at 21 k-points) and 28 s (bands at 61 k-points) on 4 vCPUs (AMD EPYC).", "PBEsol+U DFPT permittivity and Born charges with their ground state (8 atoms, 147 k-points, 256-point k-mesh for the field's response in a reduced basis, 640-point k-mesh for the sum of the electric susceptibility, spin-polarised): 4.5 min on 4 vCPUs (AMD EPYC).", "phonopy, phonon spectrum and thermal properties from given force constants (8 atoms): 3 s on 4 vCPUs (Intel Xeon).", "phonopy, phonon density of states from given force constants (8 atoms): 2 s on 4 vCPUs (Intel Xeon).", "phonopy, phonon dispersion from given force constants (8 atoms): 2 s on 4 vCPUs (Intel Xeon).", "Together these used 11 vCPU-hours."]}}